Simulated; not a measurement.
{"formula": "C5H7Cl3O", "space_group": "P2_1/c", "property": "refractive index and optical absorption", "method": {"name": "r²SCAN+rVV10 by independent particles, moved to HSE06's gap, without excitons, local fields, phonons or spin–orbit coupling", "program": "dft", "known_error": "In our tests on three crystals of molecules or rare-gas atoms the refractive index was 6 to 9% too high, partly because their relaxed cells are denser than the measured ones."}, "notes": ["The onsets rest on HSE06's gap, which is too narrow in such crystals, and leave out excitons, which lower a real edge and so take back much of that error, or reverse it. In our two tests, that gap lay 0.3 and 0.4 eV above the measured edge of absorption.", "The remaining notes are on the crystal's structure and ground state.", "In a crystal of molecules, the gap in r²SCAN+rVV10 was typically 35 to 45% narrower than by G₀W₀ in our tests."], "values": {"refractive_index_at_long_wavelengths": 1.64, "electronic_permittivity": 2.7, "refractive_index_at_589_nm": 1.66, "refractive_index_at_589_nm_by_polarisation": {"at 9° from c": 1.65, "along b": 1.66, "nearly perpendicular to the bc plane": 1.68}, "birefringence_at_long_wavelengths": 0.026, "birefringence_at_589_nm": 0.028, "abbe_number": 54, "onset_of_direct_absorption_at_1_per_μm_eV": 5.28, "onset_above_band_gap_eV": 0.02, "onset_of_direct_absorption_at_10_per_μm_eV": 6.98, "direct_absorption_at_589_nm_per_μm": 0, "efficiency_of_an_ideal_solar_cell_0.5_μm_thick_by_direct_absorption_percent": 0.0}, "structure": {"cell": {"a": 6.49, "b": 7.942, "c": 15.079, "beta": 103.04}, "sites": [["C", "4e", 0.0032, 0.0069, 0.1533], ["C", "4e", 0.1165, 0.1628, 0.8495], ["C", "4e", 0.1551, 0.5552, 0.4331], ["C", "4e", 0.297, 0.0944, 0.9268], ["C", "4e", 0.3964, 0.5515, 0.1209], ["H", "4e", -0.0136, 0.0871, 0.2102], ["H", "4e", 0.0326, 0.2667, 0.8724], ["H", "4e", 0.1637, 0.1968, 0.787], ["H", "4e", 0.1691, 0.0053, 0.1495], ["H", "4e", 0.3463, 0.1692, 0.9887], ["H", "4e", 0.365, 0.6488, 0.069], ["H", "4e", 0.4381, 0.0562, 0.9034], ["O", "4e", 0.1587, 0.6646, 0.4892], ["Cl", "4e", 0.1835, 0.0925, 0.5977], ["Cl", "4e", 0.3636, 0.5507, 0.8846], ["Cl", "4e", 0.4178, 0.652, 0.2278]], "relaxed_in": "r²SCAN+rVV10", "starting_structure": "a measured one from the Crystallography Open Database"}, "ground_state": {"method": "r²SCAN+rVV10", "program": "dft", "energy_above_hull_meV_per_atom": 261, "magnetic_order": "none"}, "notes_on_the_results": {"notes": ["Every transition is moved up by 1.36 eV, which makes the least direct gap 5.27 eV, as in HSE06. That is also its band gap.", "The transition across r²SCAN+rVV10's least direct gap, at Γ, is forbidden or nearly so: its Kane energy 2|p|²/m is under 0.01 eV. The first transition at that point whose mean Kane energy is 1 eV or more lies 2.35 eV higher.", "Some polarisation reaches 1 per μm at 5.27 eV, and at 5.55 eV all of them do, a spread of 0.28 eV. The first polarisation lies along b and the last at 27° from c, 90° apart.", "Up to 12 eV, the mean ε₂, smoothed by 0.1 eV, has peaks of 0.25 at 5.7 eV, 1.8 at 8.3 eV, 3.4 at 9.6 eV and 4.5 at 11.7 eV.", "The remaining notes are on the crystal's structure and ground state.", "Its volume ends 9% smaller than in the measured structure from which it began. The calculation leaves out thermal and zero-point expansion."]}, "run_times": {"this_property": ["HSE06 single point with band energies (64 atoms, 12 k-points, bands at 6 k-points): 26 s on 32 vCPUs (AMD EPYC).", "r²SCAN+rVV10 single point with independent-particle optics (64 atoms, 24 k-points, 12-point k-mesh for the optics, 279 bands, k·p interpolation between the k-points): 27 s on 16 vCPUs (AMD EPYC).", "r²SCAN+rVV10 single point with independent-particle optics (64 atoms, 24 k-points, 1 k-point for the optics, 103 empty bands): 25 s on 16 vCPUs (AMD EPYC).", "Together these used 28 vCPU-minutes."]}}